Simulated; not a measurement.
{"formula": "CsMnO4", "space_group": "Pnma", "property": "band gap", "method": {"name": "HSE06, without phonons or spin–orbit coupling, but for the values that name the coupling", "program": "dft", "known_error": "In our tests on eight compounds of Cr, Fe, Co or Ni without moments, HSE06's gap was always wider than the measured one, by 0.5 to 2.3 eV, about as much as it lay above plain r²SCAN's."}, "notes": ["HSE06's band edges were sought on its k-mesh, at points where the ground state's bands lie at or near their edges, and where its own levels pointed to a narrower gap. So a place that symmetry doesn't fix is usually taken from those bands, and is only rough.", "Coordinates of k are in the reciprocal axes of the conventional cell."], "structure": {"cell": {"a": 10.042, "b": 5.742, "c": 7.973}, "sites": [["Cs", "4c", 0.1954, 0.25, 0.1483], ["Mn", "4c", 0.04, 0.25, 0.7103], ["O", "4c", 0.126, 0.25, 0.5424], ["O", "4c", 0.3846, 0.25, 0.8312], ["O", "8d", 0.0751, 0.0238, 0.8184]], "relaxed_in": "r²SCAN", "starting_structure": "a measured one from the Crystallography Open Database"}, "values": {"band_gap_eV": 3.51, "gap_type": "indirect, but nearly direct", "valence_top_at": "near k = (0, 0, 0.33)", "conduction_bottom_at": "Γ", "least_direct_gap_eV": 3.53, "least_direct_gap_at": "near k = (0, 0, 0.17)", "band_gap_with_spin_orbit_eV": 3.51}, "ground_state": {"method": "r²SCAN", "program": "dft", "energy_above_hull_meV_per_atom": 0, "band_gap_eV": 2.44, "magnetic_order": "none"}, "notes_on_the_results": {"notes": ["At their nearest, the two edges' k-points lie 0.26 Å⁻¹ apart.", "Spin–orbit coupling doesn't change the gap in r²SCAN on this structure, and so is taken not to change HSE06's."]}, "run_times": {"this_property": ["HSE06 single point with band energies (24 atoms, 24 k-points, bands at 7 k-points): 47 s on 16 vCPUs (AMD EPYC).", "r²SCAN+SOC single point with band energies (24 atoms, 24 k-points, with a search for the band edges over many further k-points): 21 s on 16 vCPUs (AMD EPYC).", "Together these used 18 vCPU-minutes.", "Of these, the runs added for a study of the band edges with spin–orbit coupling (methods run: r²SCAN+SOC) used 5.6 vCPU-minutes.", "A calculation may also rest on runs that weren't added for it."]}}